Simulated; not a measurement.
{"formula": "IrMoO6", "space_group": "P2_1/c", "property": "magnetocrystalline anisotropy and orbital moments", "method": {"name": "r²SCAN with spin–orbit coupling, by second variation with a local stand-in for r²SCAN's exchange–correlation kernel in the spins' response", "program": "dft", "known_error": "On 20 ferromagnetic metals in our tests, given their measured structures and orders, it had the measured easy direction for 15 and the anisotropy constant within a factor of two for 10, but another order can reverse its sign."}, "notes": ["These values belong to the calculated collinear order, which may well not be the real one, and another order would have others.", "The finest k-mesh has 1,536 points, with 118 empty bands and a smearing of 0.1 eV.", "An element's sites are numbered as they come in the structure.", "The remaining notes are on the crystal's structure and ground state.", "Without a U, r²SCAN can turn an insulating oxide or halide with moments into a metal.", "The magnetic orders were compared without spin–orbit coupling, which is strong on Ir, and can change which is lowest.", "r²SCAN can give a metal moments that are too large, or that the real one lacks, and can choose the wrong order."], "structure": {"cell": {"a": 5.203, "b": 5.255, "c": 9.076, "beta": 124.97}, "sites": [["Ir", "2a", 0, 0, 0], ["Mo", "2d", 0.5, 0, 0.5], ["O", "4e", 0.1799, 0.2101, 0.472], ["O", "4e", 0.2625, 0.709, 0.4718], ["O", "4e", 0.3053, 0.0081, 0.2494]], "relaxed_in": "r²SCAN", "starting_structure": "a calculated one from the Alexandria database"}, "values": {"anisotropy_constant_MJ_per_m3": null}, "ground_state": {"method": "r²SCAN", "program": "dft", "energy_above_hull_meV_per_atom": 123, "magnetic_order": "antiferromagnetic"}, "notes_on_the_results": {"notes": ["None of the figures below is given as a value, since it is an oxide or a halide that comes out as a metal, which is often false and then spoils the anisotropy.", "Spin–orbit coupling is added to the collinear state by second variation. In r²SCAN the spin moments within atomic spheres are Ir ±0.55, O1 ±0.09, O2 ±0.09, O3 ±0.09 μB.", "The easiest direction comes out as [4 0 −1]. Spins along b cost 0.14 meV per magnetic atom more, and along [1 0 0.72], the hardest, 4.45. The barrier between the first two is K = 0.23 MJ/m³, to within about 0.33 from the k-points and their smearing.", "Orbital moments within atomic spheres, in second variation, with the spins along [4 0 −1] and then along b, and positive where parallel to the atom's spin: Ir −0.047 and −0.044; Mo −0.003 and −0.007; O1 0.003 and −0.004; O2 −0.003 and 0.002; O3 0.010 and 0.009 μB.", "In the calculated order, spins are parallel out to 5.20 Å, and opposed in 4/5 of the Ir–Ir pairs at 5.25 Å and in none at 7.39 Å. The real crystal's pattern can be another.", "The remaining notes are on the crystal's structure and ground state.", "Spin–orbit coupling takes the ground state's density of states at the Fermi level from 0.15 to 0.21 per eV per atom."]}, "run_times": {"this_property": ["r²SCAN single point with force-theorem magnetic anisotropy, 2 runs (16 atoms, 192 k-points, spin-polarised): 78 s and 4.3 min (1,536-point k-mesh for the non-self-consistent bands) on 16 vCPUs (AMD EPYC).", "pymatgen, Ewald sums of magnetic dipoles: 1 s on 4 vCPUs (AMD EPYC).", "Together these used 90 vCPU-minutes."]}}